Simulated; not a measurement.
{"formula": "ZnPdF5", "space_group": "C2/c", "property": "surface energy and band edges", "of": {"face": "(1 1 1)", "termination": "F, with F at 0.41 Å, F at 0.81 Å and Zn at 1.15 Å beneath it as cut"}, "method": {"name": "r²SCAN on a slab, with HSE06 for the band edges that are marked so", "program": "dft"}, "notes": ["The cut breaks 3.8 Pd–F (2.18 Å) and 3.8 Zn–F (1.99 Å) bonds per nm², for the two new faces together.", "The slab is bare and stoichiometric. A learned potential (PET-OMat) chose its cut and starting positions, from which r²SCAN relaxed it, with its middle held.", "The remaining notes are on the crystal's structure and ground state.", "r²SCAN can choose the wrong magnetic order, or give one to a crystal that really has none."], "caution": "Some of these results are doubtful; see the notes after them.", "structure": {"cell": {"a": 8.076, "b": 6.498, "c": 8.083, "beta": 115.07}, "sites": [["Zn", "4e", 0, 0.1062, 0.25], ["Pd", "4c", 0.25, 0.25, 0], ["F", "4e", 0, 0.7865, 0.25], ["F", "8f", 0.1148, 0.2985, 0.1477], ["F", "8f", 0.1994, 0.0442, 0.4941]], "relaxed_in": "r²SCAN", "starting_structure": "a calculated one from the Alexandria database", "slab": {"atoms": 70, "thickness_A": 18.0, "surface_cell": {"a": 5.18, "b": 10.37, "gamma": 97.8}}}, "values": {"surface_energy_J_per_m2": null, "ionisation_energy_eV": null, "electron_affinity_eV": null}, "ground_state": {"method": "r²SCAN", "program": "dft", "energy_above_hull_meV_per_atom": 70, "magnetic_order": "antiferromagnetic"}, "notes_on_the_results": {"notes": ["The slab, or the cell that it's set against, may not have kept the crystal's state of spins and orbitals, since the slab has under a quarter of that cell's gap. So its figures are unreliable, and none is given as a value.", "The remaining notes are on the crystal's structure and ground state.", "Another structure of this formula, one built by analogy with a form of ZnNiF₅, in space group P-1, lies 10 meV per atom below the crystal.", "Without a U, the gap in r²SCAN of a compound with moments on an open d shell can be several times too narrow."], "on_the_method": {"known_error": "None applies, since it gives no value."}}, "run_times": {"this_property": ["The learned potential PET-OMat, first guess at the structure, which DFT may not use (14 atoms): 10 s on 4 vCPUs (Intel Xeon).", "The learned potential PET-OMat, screening and relaxations of candidate slabs, 4 runs: from 93 s (at most 96 atoms, 1 face) to 8.2 min (at most 96 atoms, 13 faces) on 16 vCPUs, summing to 15 min.", "r²SCAN relaxation in a fixed cell, 6 runs (spin-polarised, cell with vacuum): from 68 s (42 atoms, 8 k-points, 7 steps) to 2.5 min (70 atoms, 6 k-points, 12 steps) on 16 vCPUs (AMD EPYC), summing to 11 min.", "r²SCAN single point, 10 runs (spin-polarised): from 11 s (14 atoms, 192 k-points) to 2.1 min (70 atoms, 24 k-points, cell with vacuum) on 16 vCPUs (AMD EPYC), summing to 9.1 min.", "r²SCAN single point with band energies, 2 runs (70 atoms, spin-polarised, cell with vacuum): 1.8 min (18 k-points, bands at 22 k-points) and 2.4 min (24 k-points, bands at 29 k-points) on 16 vCPUs (AMD EPYC).", "r²SCAN single point with band energies (14 atoms, 45 k-points, bands at 1 k-point, spin-polarised): 15 s on 4 vCPUs (AMD EPYC).", "HSE06 single point with band energies (14 atoms, 45 k-points, bands at 7 k-points, spin-polarised): 36 s on 16 vCPUs (AMD EPYC).", "HSE06 single point, 2 runs (42 atoms, 8 k-points, spin-polarised, cell with vacuum): 2.2 to 6.8 min each on 16 vCPUs (AMD EPYC).", "Together these used 13 vCPU-hours.", "These runs were for 3 cuts of its faces together."]}}